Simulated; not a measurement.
{"formula": "MgCO3", "space_group": "R-3c", "property": "point defect", "of": {"defect": "O vacancy"}, "method": {"name": "HSE06 supercell at one k-point, with the atoms held where r²SCAN left them after a search in PBEsol, and corrected for its size", "program": "VASP 6.6.1, with our DFT code for the band gap and the permittivities, and pydefect 0.10.1 for the correction", "known_error": "Seven anion vacancies' levels were 0.5 eV from measured ones on average."}, "notes": ["Charges from +2 to −2 were calculated, in a supercell of 110 atoms whose images lie 10.3 Å apart. There, at one mean-value k-point, away from Γ, VASP relaxed nine defect structures with PBEsol, and then, with r²SCAN, the best at each charge that the defect held. A relaxation stops, often at its first step in the second functional, once it is predicted to gain under 4 meV more in the first or 8 meV in the second, and that gain is counted. One that runs out of steps may have up to 50 meV left. The size correction (after Kumagai and Oba) uses a static permittivity of 5.5 to 7.1 by axis.", "The remaining notes are on the crystal's structure and ground state.", "The gap in r²SCAN is typically 20 to 30% too narrow, by our tests."], "caution": "Some of these results are doubtful; see the notes after them.", "values": {"host_band_gap_eV": 7.16, "stable_charges": [2, 1, 0, -1], "transition_levels": [{"charges": "+2/+1", "above_valence_band_eV": 2.24, "below_conduction_band_eV": 4.92}, {"charges": "+1/0", "above_valence_band_eV": 2.86, "below_conduction_band_eV": 4.3}, {"charges": "0/-1", "above_valence_band_eV": 6.38, "below_conduction_band_eV": 0.78}]}, "structure": {"cell": {"a": 4.636, "c": 14.949}, "sites": [["Mg", "6b", 0, 0, 0], ["C", "6a", 0, 0, 0.25], ["O", "18e", 0.277, 0, 0.25]], "relaxed_in": "r²SCAN", "starting_structure": "a measured one from the Crystallography Open Database"}, "ground_state": {"method": "r²SCAN", "program": "our DFT code", "energy_above_hull_meV_per_atom": 0, "magnetic_order": "none"}, "notes_on_the_results": {"notes": ["VASP then ran HSE06 on four of the defect's structures and on the perfect cell, with the atoms held. Those are the states that were stable in r²SCAN or might become so, and the hybrid hasn't tested any other charge. The valence-band top is the perfect cell's highest level, moved by r²SCAN's step from its k-point to the true top, and the gap of 7.2 eV is HSE06's by our DFT code.", "As the Fermi level rises through the gap, the defect's charge goes from +2 to +1, then 0, then −1. (+2/+1) lies 2.24 eV above the valence-band top and 4.92 eV below the conduction-band bottom. (+1/0) lies 2.86 eV above the valence-band top and 4.30 eV below the conduction-band bottom. (0/−1) lies 6.38 eV above the valence-band top and 0.78 eV below the conduction-band bottom.", "Counting from the valence-band top, the study from r²SCAN's energies, in the same gap, has (+2/+1) at 2.09 eV; (+1/0) at 2.84 eV; (0/−1) at 6.25 eV.", "At a charge of +2, its nearest C (at first 1.28 Å away) moves about 0.55 Å outwards. At a charge of +1, with one unpaired electron and 93% of the atoms' spin on one C and two O, its nearest C (at first 1.28 Å away) moves about 0.1 Å outwards. At a charge of 0, its nearest C (at first 1.28 Å away) moves about 0.2 Å inwards. At a charge of −1, with one unpaired electron and 65% of the atoms' spin on one C, its nearest C (at first 1.28 Å away) moves about 0.35 Å inwards.", "In the study in r²SCAN, the last electron at a charge of −1 is bound hardly more deeply, if at all, than one that traps itself in the perfect crystal, which gains 1.32 eV with its self-interaction avoided. So it may belong or pass to the host, and that charge may not be stable. HSE06 often makes so wide a gap too narrow, by a few tenths of an eV or, in the widest, by over 2 eV, so levels may lie further from one edge or both than is given, and one just inside the true gap may be missed.", "The remaining notes are on the crystal's structure and ground state.", "Learned potentials relaxed some other structures of this formula and put them higher, and DFT didn't calculate them, so one may still be lower."]}, "run_times": {"this_property": ["Our DFT code, r²SCAN single point (10 atoms, 100 k-points): 6 s on 4 vCPUs (AMD EPYC).", "Our DFT code, HSE06 single point with band energies (10 atoms, 4×4×4 k-mesh, bands at 4 k-points): 15 s on 16 vCPUs (AMD EPYC).", "Our DFT code, r²SCAN single point with band energies (10 atoms, 200 k-points, bands at 4 k-points): 4 s on 4 vCPUs (AMD EPYC).", "Our DFT code, r²SCAN DFPT Γ-point phonons, permittivity and Born charges with their ground state (10 atoms, 100 k-points, further k-points of its own for the field's response): 9 s on 16 vCPUs (AMD EPYC).", "pydefect, finite-size charge corrections, 15 runs: 2 to 3 s each on 4 vCPUs, summing to 40 s.", "Its runs, timed or not, include those on the perfect crystal, and the semilocal search for the defect's structures."]}}